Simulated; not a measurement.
{"subject": "A step of wet etching: the Si–O bond of Si–OH at a corner of the cube Si₈O₁₂, whose other corners bear H, attacked in water by F⁻, with 3 further water molecules", "context": "The cluster is a free molecule that stands for one site of SiO₂, with no lattice to hold it. The etchant is met in ammonium fluoride and buffered HF. Clusters and etchants are crossed systematically, so this needn't be a workable etch, and one step's rate isn't a film's etch rate.", "cluster_smiles": "O1[SiH]2O[SiH]3O[SiH]4O[SiH]1O[SiH]1O[SiH](O2)O[SiH](O3)O[Si:1]([OH:2])(O4)O1", "etchant_smiles": "[F-:3]", "numbered_atoms": "1 is the centre, 2 leaves it, and 3 or an atom like it attacks. Protons on N, O, S and halogens are free to move, so the names are of the starting forms.", "total_charge": -1, "method": {"search": "A learned potential (OrbMol-v2), with a correction for the solvent that we fitted to DFT, searched at random for the complexes, intermediates and saddles, with protons passing directly or by way of the other molecules. It kept only paths on which the named etchant breaks the named bond, though a water may bind the centre too, and which leave the cluster's other bonds whole. So an attack by another of the molecules, on another bond or on a capping group may be faster. Most of that search ran on a quicker network that we taught to copy the potential, which then refined the lowest. All structures are closed shells, so no path by way of radicals, or of the solid's own electrons and holes, was searched.", "structures_and_vibrations": "B3LYP-D4 in PySCF, in a C-PCM continuum of water with SMD's radii (but at least 2 Å for metals), then converged the lowest candidates, followed each saddle downhill to both its ends by relaxations in short steps, and gave the vibrations, by differences of its forces. Its basis is def2-SVP on H to F, and def2-TZVP on heavier atoms without the main groups' f functions, with diffuse functions on N, chalcogens and halogens. Every structure, vibration and energy here is from DFT or beyond. ", "energies": "Final energies are single points by PySCF, in the def2-TZVPD basis with density fitting, in SMD's continuum of water at 25 °C, with SMD18's radii for Br and I and at least 2 Å for each metal. Elements past Kr have def2's scalar-relativistic core potentials, and there is no other relativity, no spin–orbit coupling and no counterpoise correction. The second continuum is C-PCM, with 1.2 times the van der Waals radii (1.32 Å for H, and at least 2.4 Å for metals) and no surface tensions. The values in a vacuum are on the same structures. There most ions with two or more negative charges don't bind their last electrons, which only the basis holds in.", "charges_and_bond_orders": "Charges, Wiberg's bond orders (both in intrinsic atomic orbitals) and frontier levels are ωB97M-V's in SMD. Atoms are numbered by their lines in that point's own structure, and angles are in degrees.", "free_energies": "A free energy adds to each method's energy the zero-point and thermal terms of a rigid rotor and harmonic oscillator, with Grimme's free-rotor entropy for soft modes, at 1 mol/L. Each state is the lowest arrangement that was found for it, with no symmetry number or entropy of conformers, so values are for one bond. Changes of conformer and of hydrogen bonds, the moves of protons away from an intermediate's centre or within the reactants' and products' complexes, and a metal's uptake of water are all taken to be fast.", "barriers_and_rates": "The barrier is the largest rise in free energy along the path, from the separate reactants, their complex, or any intermediate that is reached before that rise's top. B3LYP-D4, with estimated thermal terms, judges which minima off the path are so reached. But where such a minimum seemed deep enough to raise the barrier, and its way in lay within about 30 kJ/mol of that top, ωB97M-V at 25 °C settles it for all methods. Every method's barrier is along the path that is lowest by ωB97M-V, which needn't be its own lowest. Rates are Eyring's, with no tunnelling or recrossing. The continuum is that of pure water at 25 °C at every temperature, which is a rough stand-in for a hot or concentrated bath, and its own entropy is counted in the energy. Bringing molecules together costs a gas's entropy here, so a barrier from the separate reactants probably grows too fast with temperature, by roughly 15 kJ/mol in 100 K, and these rates give no reliable activation energy."}, "known_errors": "These calculations missed their check against measurements, in every method. On 31 measured rates of molecules in water, ωB97M-V's barriers are 13 kJ/mol (17%) off on average, which is over a hundredfold in rate. It orders 49 of 53 clearly different pairs of molecules' rates rightly, but its differences are about as far off as the measured ones are large. Against 19 etch rates of Si, Ge and their compounds, each taken as one site's barrier, it's 27 kJ/mol (30%) off, and orders only 16 of 21 clear pairs rightly, so it doesn't predict selectivities. Its 22 activation energies are 30 kJ/mol (51%) too low on average. No molecule tested an oxidation, fluoride's attack on Si, or any bond of Si or Ge but Si–O, and nothing tested HfO₂, ZrO₂, a low-k film or any III–V compound but AlN. For Si–O bonds, ωB97M-V's barriers are 13 kJ/mol (19%) too high on average for four methylsiloxanes with H₃O⁺ and OH⁻, but 30 (30%) too low against six etch rates of silica. In our own tests, three new searches in place of the one, with an earlier and less thorough way of following them up, moved 102 barriers by 4 kJ/mol (6%) on average, 13 of them by over 10, and by at most 26. Converging and vibrating the structures again in a triple-zeta basis on every atom moved 21 smaller cases' barriers by 1.2 kJ/mol (1.4%) on average, and by at most 4. The forces leave out the grid's response. Adding it, on a finer grid, moved 34 structures' free energies by 0.3 kJ/mol on average (0.4% of a typical barrier), and by at most 3.", "separate_reactants": {"about": "The zero of every level is the cluster alone at 1 mol/L, and the etchant together with its waters at 1 mol/L, each in the continuum.", "cluster": {"centre": "Si2", "centre's_charge": 1.97, "centre's_neighbours": [{"atoms": "Si2–O1", "group": "OH, which leaves", "length_ang": 1.62, "bond_order": 0.79, "charge": -0.9, "hydrogen_bonds_accepted": 0}, {"atoms": "Si2–O3", "group": "O(Si)", "length_ang": 1.626, "bond_order": 0.71, "charge": -1.01, "hydrogen_bonds_accepted": 0, "angle_from_the_leaving_atom": 111}, {"atoms": "Si2–O20", "group": "O(Si)", "length_ang": 1.626, "bond_order": 0.71, "charge": -1.01, "hydrogen_bonds_accepted": 0, "angle_from_the_leaving_atom": 111}, {"atoms": "Si2–O21", "group": "O(Si)", "length_ang": 1.622, "bond_order": 0.72, "charge": -1.01, "hydrogen_bonds_accepted": 0, "angle_from_the_leaving_atom": 106}], "highest_filled_eV": -11.339, "lowest_empty_eV": 0.742}, "etchant_with_its_waters": {"molecules": "F⁻ + 3 H₂O", "highest_filled_eV": -11.043, "imaginary_modes_counted_as_real_per_cm": ["44i"]}}, "mechanism": "associative: the centre takes a new group, and the bond breaks afterwards", "lowest_path_found": [{"point": "the reactants' complex", "molecules": "Si₈H₈O₁₃ + F⁻ + 3 H₂O", "free_energy_at_25_C_kJ_per_mol": {"ωB97M-V": 19.2, "PBE0-D3(BJ)": 16.1, "r²SCAN-D4": 11.4, "LC-ωPBE-D3(BJ)": 22.0, "ωB97M-V in C-PCM": 17.4}, "energy_without_thermal_terms_by_ωB97M-V_kJ_per_mol": -56.0, "centre": "Si18", "centre's_charge": 1.94, "centre's_neighbours": [{"atoms": "Si18–O19", "group": "OH, which leaves", "length_ang": 1.6, "bond_order": 0.85, "charge": -0.95, "hydrogen_bonds_accepted": 0}, {"atoms": "Si18–O17", "group": "O(Si)", "length_ang": 1.631, "bond_order": 0.71, "charge": -1.01, "hydrogen_bonds_accepted": 0, "angle_from_the_leaving_atom": 109}, {"atoms": "Si18–O20", "group": "O(Si)", "length_ang": 1.635, "bond_order": 0.69, "charge": -1.01, "hydrogen_bonds_accepted": 0, "angle_from_the_leaving_atom": 112}, {"atoms": "Si18–O21", "group": "O(Si)", "length_ang": 1.633, "bond_order": 0.69, "charge": -1.01, "hydrogen_bonds_accepted": 0, "angle_from_the_leaving_atom": 112}], "imaginary_modes_counted_as_real_per_cm": ["30i"]}, {"point": "saddle 1", "what": "Between the two ends of its descents, Si18–F22 forms.", "unstable_mode_per_cm": "178i", "that_mode_mostly_changes": ["Si18–F22"], "free_energy_at_25_C_kJ_per_mol": {"ωB97M-V": 44.8, "PBE0-D3(BJ)": 52.3, "r²SCAN-D4": 42.0, "LC-ωPBE-D3(BJ)": 54.1, "ωB97M-V in C-PCM": 45.6}, "energy_without_thermal_terms_by_ωB97M-V_kJ_per_mol": -32.8, "centre": "Si18", "centre's_charge": 1.92, "centre's_neighbours": [{"atoms": "Si18–O19", "group": "OH, which leaves", "length_ang": 1.64, "bond_order": 0.77, "charge": -0.91, "hydrogen_bonds_accepted": 0}, {"atoms": "Si18–O17", "group": "O(Si)", "length_ang": 1.637, "bond_order": 0.68, "charge": -1.0, "hydrogen_bonds_accepted": 0, "angle_from_the_leaving_atom": 119}, {"atoms": "Si18–O20", "group": "O(Si)", "length_ang": 1.672, "bond_order": 0.63, "charge": -1.02, "hydrogen_bonds_accepted": 0, "angle_from_the_leaving_atom": 97}, {"atoms": "Si18–O21", "group": "O(Si)", "length_ang": 1.635, "bond_order": 0.69, "charge": -1.0, "hydrogen_bonds_accepted": 0, "angle_from_the_leaving_atom": 119}, {"atoms": "Si18–F22", "group": "F", "length_ang": 2.241, "bond_order": 0.2, "charge": -0.66, "hydrogen_bonds_accepted": 2, "angle_from_the_leaving_atom": 77}]}, {"point": "intermediate 1", "what": "an adduct", "molecules": "Si₈H₈O₁₃F⁻ + 3 H₂O", "free_energy_at_25_C_kJ_per_mol": {"ωB97M-V": 20.5, "PBE0-D3(BJ)": 32.3, "r²SCAN-D4": 22.0, "LC-ωPBE-D3(BJ)": 30.4, "ωB97M-V in C-PCM": 17.1}, "energy_without_thermal_terms_by_ωB97M-V_kJ_per_mol": -57.5, "centre": "Si18", "centre's_charge": 1.91, "centre's_neighbours": [{"atoms": "Si18–O19", "group": "OH, which leaves", "length_ang": 1.685, "bond_order": 0.69, "charge": -0.88, "hydrogen_bonds_accepted": 1}, {"atoms": "Si18–O17", "group": "O(Si)", "length_ang": 1.673, "bond_order": 0.65, "charge": -1.01, "hydrogen_bonds_accepted": 0, "angle_from_the_leaving_atom": 120}, {"atoms": "Si18–O20", "group": "O(Si)", "length_ang": 1.726, "bond_order": 0.54, "charge": -1.02, "hydrogen_bonds_accepted": 0, "angle_from_the_leaving_atom": 90}, {"atoms": "Si18–O21", "group": "O(Si)", "length_ang": 1.676, "bond_order": 0.65, "charge": -1.01, "hydrogen_bonds_accepted": 0, "angle_from_the_leaving_atom": 122}, {"atoms": "Si18–F22", "group": "F", "length_ang": 1.754, "bond_order": 0.46, "charge": -0.62, "hydrogen_bonds_accepted": 1, "angle_from_the_leaving_atom": 88}]}, {"point": "saddle 2", "what": "Between the two ends of its descents, Si18–O19 breaks.", "unstable_mode_per_cm": "91i", "that_mode_mostly_changes": ["Si18–O19"], "free_energy_at_25_C_kJ_per_mol": {"ωB97M-V": 110.2, "PBE0-D3(BJ)": 112.4, "r²SCAN-D4": 99.5, "LC-ωPBE-D3(BJ)": 120.8, "ωB97M-V in C-PCM": 109.1}, "energy_without_thermal_terms_by_ωB97M-V_kJ_per_mol": 45.7, "centre": "Si18", "centre's_charge": 1.99, "centre's_neighbours": [{"atoms": "Si18–O19", "group": "OH, which leaves", "length_ang": 2.732, "bond_order": 0.12, "charge": -0.92, "hydrogen_bonds_accepted": 2}, {"atoms": "Si18–O17", "group": "O(Si)", "length_ang": 1.644, "bond_order": 0.69, "charge": -1.01, "hydrogen_bonds_accepted": 0, "angle_from_the_leaving_atom": 176}, {"atoms": "Si18–O20", "group": "O(Si)", "length_ang": 1.616, "bond_order": 0.72, "charge": -1.0, "hydrogen_bonds_accepted": 0, "angle_from_the_leaving_atom": 78}, {"atoms": "Si18–O21", "group": "O(Si)", "length_ang": 1.614, "bond_order": 0.73, "charge": -1.0, "hydrogen_bonds_accepted": 0, "angle_from_the_leaving_atom": 76}, {"atoms": "Si18–F22", "group": "F", "length_ang": 1.594, "bond_order": 0.65, "charge": -0.57, "hydrogen_bonds_accepted": 0, "angle_from_the_leaving_atom": 74}]}, {"point": "the products' complex", "molecules": "Si₈H₇O₁₂F + OH⁻ + 3 H₂O", "free_energy_at_25_C_kJ_per_mol": {"ωB97M-V": 95.5, "PBE0-D3(BJ)": 92.4, "r²SCAN-D4": 86.1, "LC-ωPBE-D3(BJ)": 100.5, "ωB97M-V in C-PCM": 98.7}, "energy_without_thermal_terms_by_ωB97M-V_kJ_per_mol": 34.2, "centre": "Si18", "centre's_charge": 2.01, "centre's_neighbours": [{"atoms": "Si18–O19", "group": "OH, which leaves", "length_ang": 4.126, "bond_order": 0, "charge": -0.94, "hydrogen_bonds_accepted": 3}, {"atoms": "Si18–O17", "group": "O(Si)", "length_ang": 1.61, "bond_order": 0.75, "charge": -1.01, "hydrogen_bonds_accepted": 0}, {"atoms": "Si18–O20", "group": "O(Si)", "length_ang": 1.616, "bond_order": 0.73, "charge": -1.0, "hydrogen_bonds_accepted": 0}, {"atoms": "Si18–O21", "group": "O(Si)", "length_ang": 1.616, "bond_order": 0.73, "charge": -1.0, "hydrogen_bonds_accepted": 0}, {"atoms": "Si18–F22", "group": "F", "length_ang": 1.59, "bond_order": 0.66, "charge": -0.56, "hydrogen_bonds_accepted": 0}]}], "barrier": {"at_25_C_kJ_per_mol": {"ωB97M-V": 110.2, "PBE0-D3(BJ)": 112.4, "r²SCAN-D4": 99.5, "LC-ωPBE-D3(BJ)": 120.8, "ωB97M-V in C-PCM": 109.1}, "range_over_the_methods_kJ_per_mol": 21.3, "that_range_as_percent_of_ωB97M-V's_barrier": 19, "by_ωB97M-V_it_runs": "from the separate reactants to saddle 2", "its_parts_by_ωB97M-V_kJ_per_mol": {"energy_in_a_vacuum": -23.9, "the_continuum": 69.6, "zero_point_energy": 3.5, "thermal_enthalpy": -2.9, "minus_T_times_entropy": 63.9}, "the_same_rise_by_the_structures'_B3LYP-D4_kJ_per_mol": 108.1}, "rates": [{"celsius": 25, "barrier_by_ωB97M-V_kJ_per_mol": 110.2, "log10_of_the_rate_per_second_with_1_mol_per_L_of_etchant": {"ωB97M-V": -6.5, "PBE0-D3(BJ)": -6.9, "r²SCAN-D4": -4.6, "LC-ωPBE-D3(BJ)": -8.4, "ωB97M-V in C-PCM": -6.3}, "log10_of_the_dilute_rate_constant_from_the_separate_reactants_by_ωB97M-V_L_per_mol_s": -6.5}, {"celsius": 80, "barrier_by_ωB97M-V_kJ_per_mol": 121.8, "log10_of_the_rate_per_second_with_1_mol_per_L_of_etchant": {"ωB97M-V": -5.2, "PBE0-D3(BJ)": -5.5, "r²SCAN-D4": -3.6, "LC-ωPBE-D3(BJ)": -6.7, "ωB97M-V in C-PCM": -5.0}}], "net_reaction": {"about": "That bond's reaction with the neutral reagent, between separate molecules in the continuum with no explicit water, each at 1 mol/L but for water, which is pure. Against eight measured equilibria, ωB97M-V's net reactions are 28 kJ/mol (109%) too favourable for the four in which HF replaces a borate's OH, and 6 (47%) off on average for the rest. Against the NBS tables (Wagman et al., J. Phys. Chem. Ref. Data 11, Suppl. 2, 1982), ωB97M-V in SMD hydrates a lone HF 14 kJ/mol (43%) too weakly, and a water 4 kJ/mol (16%) too strongly, which by itself makes the side with HF too high.", "smiles": "F + O[Si]12O[SiH]3O[SiH]4O[SiH]5O[SiH](O3)O[SiH](O[SiH](O5)O[SiH](O4)O1)O2 >> F[Si]12O[SiH]3O[SiH]4O[SiH]5O[SiH](O3)O[SiH](O[SiH](O5)O[SiH](O4)O1)O2 + O", "free_energy_at_25_C_kJ_per_mol": {"ωB97M-V": -27.9, "PBE0-D3(BJ)": -26.7, "r²SCAN-D4": -30.3, "LC-ωPBE-D3(BJ)": -26.3, "ωB97M-V in C-PCM": -25.4}, "energy_without_thermal_terms_by_ωB97M-V_kJ_per_mol": -36.3}, "other_saddles_or_held_points": {"about": "These are the structures' own B3LYP-D4 energies, with no thermal terms, above the reactants' complex. None is on the paths above.", "list": [{"between": ["intermediate 1", "an adduct"], "is_a_saddle": true, "energy_kJ_per_mol": 107.4, "changing_bonds_ang": ["O–H 1.05", "O–H 1.48", "O–H 1.15", "O–H 1.29"]}, {"between": ["the products' complex", "an adduct"], "is_a_saddle": true, "energy_kJ_per_mol": 114.2, "changing_bonds_ang": ["Si–O 2.31"]}]}, "starts_in_the_search": 10167, "series": ["Si–OH on a siloxane cage, in which what changes is the cage", "Si–OH at a corner of the cube Si₈O₁₂, whose other corners bear H with each etchant"], "structures_ang": {"the separate cluster": ["O -2.585 -3.057 -1.117", "Si -1.547 -1.897 -0.668", "O -1.271 -1.941 0.934", "Si -0.601 -1.269 2.260", "O 1.021 -1.266 2.093", "Si 2.337 -0.847 1.224", "O 2.424 0.780 1.140", "Si 1.728 2.200 0.742", "O 0.303 2.332 1.523", "Si -1.209 1.779 1.781", "O -1.126 0.269 2.392", "O -2.009 1.737 0.360", "Si -2.156 1.140 -1.150", "O -0.839 1.555 -2.018", "Si 0.783 1.553 -2.188", "O 1.457 2.229 -0.866", "O 1.303 0.013 -2.320", "Si 1.389 -1.495 -1.704", "O 2.191 -1.449 -0.285", "O -0.125 -2.044 -1.441", "O -2.243 -0.487 -1.066", "H -2.368 -3.989 -0.963", "H -0.978 -2.028 3.448", "H 3.540 -1.378 1.857", "H 2.606 3.305 1.117", "H -1.906 2.657 2.717", "H -3.359 1.670 -1.784", "H 1.159 2.307 -3.380", "H 2.081 -2.377 -2.639"], "the reactants' complex": ["O -1.954 0.348 -2.610", "Si -3.391 0.594 -1.878", "O -3.292 1.922 -0.938", "Si -2.685 2.650 0.390", "O -1.098 2.942 0.154", "Si 0.363 2.371 -0.299", "O 0.210 1.623 -1.743", "Si -0.327 0.329 -2.574", "O 0.183 -1.029 -1.811", "Si -0.075 -2.027 -0.532", "O -1.677 -2.274 -0.362", "Si -3.136 -1.757 0.152", "O -3.728 -0.700 -0.942", "O -2.963 -0.999 1.585", "Si -2.423 0.282 2.439", "O -2.861 1.654 1.669", "O -0.800 0.217 2.533", "Si 0.624 0.003 1.768", "O 1.773 -0.172 2.868", "O 0.887 1.297 0.804", "O 0.503 -1.312 0.806", "F 4.032 -0.779 2.098", "O 4.135 0.761 -0.003", "O 3.234 -1.106 -1.807", "O 3.716 -2.840 0.420", "H -4.439 0.769 -2.879", "H -3.391 3.904 0.635", "H 1.311 3.475 -0.416", "H 0.208 0.350 -3.932", "H 0.604 -3.297 -0.771", "H -4.048 -2.889 0.292", "H -3.003 0.263 3.779", "H 2.726 -0.430 2.571", "H 3.538 1.499 0.189", "H 3.486 -0.356 -1.213", "H 3.519 -2.356 -0.409", "H 2.277 -1.018 -1.939", "H 4.124 0.205 0.824", "H 3.839 -2.117 1.082"], "saddle 1": ["O -0.550 2.689 -2.659", "Si -1.400 1.394 -3.166", "O -0.365 0.249 -3.694", "Si 0.740 -0.880 -3.274", "O 2.097 -0.142 -2.765", "Si 2.794 0.974 -1.787", "O 2.010 2.396 -2.010", "Si 0.676 3.296 -1.766", "O 0.263 3.243 -0.190", "Si -0.247 2.290 1.040", "O -1.590 1.506 0.544", "Si -2.327 0.363 -0.345", "O -2.261 0.792 -1.918", "O -1.559 -1.067 -0.143", "Si -0.193 -1.915 -0.470", "O 0.127 -1.788 -2.066", "O 1.041 -1.314 0.380", "Si 1.845 -0.063 1.062", "O 3.140 -0.387 2.015", "O 2.704 0.517 -0.250", "O 0.907 1.227 1.422", "F 0.896 -0.861 2.929", "O -0.120 -3.233 3.022", "O -2.672 -2.392 2.443", "O -1.522 -0.009 3.624", "H -2.301 1.784 -4.248", "H 1.033 -1.724 -4.430", "H 4.189 1.143 -2.197", "H 0.928 4.679 -2.162", "H -0.564 3.135 2.189", "H -3.720 0.221 0.071", "H -0.419 -3.321 -0.140", "H 2.839 -0.739 2.869", "H 0.314 -3.803 2.371", "H -1.783 -2.789 2.621", "H -2.056 -0.743 3.259", "H -2.630 -2.132 1.509", "H 0.336 -2.347 2.950", "H -0.601 -0.248 3.358"], "intermediate 1": ["O 3.864 0.367 0.825", "Si 3.886 -0.887 -0.214", "O 3.058 -0.511 -1.565", "Si 1.761 0.103 -2.346", "O 1.493 1.620 -1.802", "Si 0.944 2.182 -0.350", "O 2.252 2.464 0.616", "Si 3.058 1.510 1.669", "O 2.019 0.798 2.702", "Si 0.863 -0.317 3.017", "O 1.302 -1.733 2.326", "Si 1.740 -2.687 1.086", "O 3.179 -2.173 0.500", "O 0.635 -2.615 -0.103", "Si -0.408 -1.758 -1.032", "O 0.462 -0.842 -2.074", "O -1.391 -0.900 -0.081", "Si -1.351 0.368 1.010", "O -2.170 1.797 0.655", "O 0.095 1.013 0.323", "O -0.607 0.106 2.489", "F -2.839 -0.249 1.704", "O -4.559 -1.299 -0.132", "O -3.696 -0.338 -2.644", "O -2.190 1.982 -2.115", "H 5.267 -1.218 -0.557", "H 2.040 0.148 -3.781", "H 0.260 3.457 -0.570", "H 4.016 2.319 2.420", "H 0.809 -0.499 4.469", "H 1.883 -4.067 1.548", "H -1.203 -2.699 -1.823", "H -3.093 1.796 0.949", "H -3.961 -0.931 0.553", "H -5.439 -0.967 0.099", "H -3.988 -0.657 -1.762", "H -3.181 0.478 -2.459", "H -2.608 2.801 -2.417", "H -2.204 2.035 -1.132"], "saddle 2": ["O 2.465 1.717 1.002", "Si 1.844 3.224 0.966", "O 0.623 3.328 2.042", "Si -0.851 2.854 2.554", "O -0.779 1.286 3.001", "Si -0.471 -0.241 2.509", "O 1.057 -0.315 1.951", "Si 2.220 0.106 0.891", "O 1.736 -0.247 -0.624", "Si 0.681 -0.011 -1.844", "O 0.651 1.578 -2.219", "Si 0.278 3.096 -1.754", "O 1.264 3.531 -0.528", "O -1.267 3.138 -1.236", "Si -2.416 2.659 -0.180", "O -1.919 3.017 1.334", "O -2.639 1.055 -0.312", "Si -1.974 -0.446 -0.232", "O -1.047 -3.016 -0.189", "O -1.500 -0.618 1.303", "O -0.804 -0.455 -1.344", "F -3.220 -1.365 -0.614", "O -0.666 -3.500 -2.653", "O 2.058 -3.595 -1.962", "O 1.295 -3.442 0.725", "H 2.882 4.195 1.301", "H -1.266 3.670 3.692", "H -0.649 -1.162 3.627", "H 3.459 -0.603 1.197", "H 1.077 -0.778 -3.018", "H 0.453 4.015 -2.875", "H -3.664 3.362 -0.463", "H -1.723 -3.560 0.237", "H -0.884 -3.337 -1.646", "H -0.977 -4.396 -2.842", "H 1.141 -3.572 -2.321", "H 1.909 -3.545 -0.989", "H 1.305 -4.332 1.106", "H 0.316 -3.294 0.405"], "the products' complex": ["O -0.125 -0.293 -3.245", "Si -1.538 0.466 -3.535", "O -1.437 2.002 -2.994", "Si -1.260 3.053 -1.761", "O 0.208 2.836 -1.083", "Si 1.325 1.851 -0.426", "O 1.579 0.586 -1.414", "Si 1.037 -0.741 -2.191", "O 0.385 -1.769 -1.101", "Si -0.752 -2.079 0.021", "O -2.229 -1.822 -0.608", "Si -3.334 -0.854 -1.317", "O -2.729 -0.302 -2.726", "O -3.630 0.414 -0.333", "Si -3.058 1.727 0.444", "O -2.406 2.754 -0.638", "O -1.876 1.243 1.472", "Si -0.470 0.507 1.739", "O 3.099 -1.387 2.575", "O 0.740 1.285 1.002", "O -0.531 -1.041 1.277", "F -0.184 0.537 3.303", "O 1.010 -2.691 3.458", "O 3.381 -2.046 0.070", "O 3.235 1.200 2.909", "H -1.824 0.460 -4.966", "H -1.387 4.423 -2.248", "H 2.567 2.575 -0.185", "H 2.129 -1.394 -2.904", "H -0.630 -3.449 0.505", "H -4.568 -1.595 -1.556", "H -4.125 2.382 1.191", "H 3.860 -1.766 3.040", "H 1.819 -2.177 3.114", "H 0.261 -2.309 2.978", "H 3.259 -1.794 1.050", "H 2.575 -2.526 -0.164", "H 3.177 0.192 2.777", "H 2.445 1.544 2.467"]}, "run_times": ["search by a learned potential (OrbMol-v2) plus a model of solvation (39 atoms): 1,518 s on 32 vCPUs (AMD EPYC).", "convergence of saddles, with the descents to their ends, by B3LYP-D4 in C-PCM water, in PySCF, 4 runs (39 atoms): 3,094 to 10,998 s each on 32 vCPUs (AMD EPYC, Intel Xeon).", "relaxation of the lowest candidates by B3LYP-D4 in C-PCM water, in PySCF, 4 runs (29 to 39 atoms): 501 to 3,898 s each on 32 vCPUs (AMD EPYC, Intel Xeon).", "vibrations by B3LYP-D4 in C-PCM water, in PySCF, 19 runs (28 to 39 atoms): 735 to 3,594 s each on 32 vCPUs (AMD EPYC, Intel Xeon).", "def2-TZVPD single points in PySCF, in four functionals in SMD water, and in ωB97M-V also in C-PCM and a vacuum, 7 runs (39 atoms): 1,089 to 1,706 s each on 32 vCPUs (AMD EPYC, Intel Xeon).", "search by a learned potential (OrbMol-v2) plus a model of solvation, 4 runs (10 to 29 atoms): 97 to 565 s each on 16 vCPUs (AMD EPYC, Intel Xeon).", "relaxation of the lowest candidates by B3LYP-D4 in C-PCM water, in PySCF, 3 runs (2 to 10 atoms): 12 to 149 s each on 4 vCPUs (AMD EPYC, Intel Xeon).", "vibrations by B3LYP-D4 in C-PCM water, in PySCF, 3 runs (2 to 10 atoms): 7 to 75 s each on 4 vCPUs (AMD EPYC, Intel Xeon).", "search by a learned potential (OrbMol-v2) plus a model of solvation, 2 runs (2 to 3 atoms): 10 to 11 s each on 4 vCPUs (AMD EPYC).", "relaxation of the lowest candidates by B3LYP-D4 in C-PCM water, in PySCF (28 atoms): 139 s on 16 vCPUs (AMD EPYC).", "def2-TZVPD single points in PySCF, in four functionals in SMD water, and in ωB97M-V also in C-PCM and a vacuum, 2 runs (28 to 29 atoms): 876 to 1,196 s each on 16 vCPUs (AMD EPYC, Intel Xeon).", "def2-TZVPD single points in PySCF, in four functionals in SMD water, and in ωB97M-V also in C-PCM and a vacuum, 3 runs (2 to 10 atoms): 11 to 136 s each on 4 vCPUs (AMD EPYC, Intel Xeon)."]}